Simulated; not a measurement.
{"formula": "Rh5Si3", "space_group": "Pbam", "property": "optical response and colour of a metal", "method": {"name": "r²SCAN", "program": "dft", "known_error": "In our tests on 21 metals, its reflectance near 633 nm missed the measured one by 4 percentage points in the median, but by 19 to 28 in copper, TiN and AuAl₂, and in an earlier test by 38 in VN."}, "notes": ["The spectrum is that of independent particles, without local fields or spin–orbit coupling. The free electrons' damping isn't calculated, but taken as 0.1 eV. The transitions between bands are smeared by 0.1 eV, and their lifetimes, which would smooth peaks and dips, are left out.", "A reflectance is a flat surface's at normal incidence, and the colour is that of its mirror reflection in daylight. They and ε are means over polarisations. The film is free-standing and has that mean ε, and the sunlight is AM1.5G. The sphere is far smaller than the wavelength, and a value for a range is a mean over photon energy.", "The lowest plasmon is taken as the first energy at which ε₁ rises through zero with an ε₂ under 2, or under 5 if that zero is sharp. The strongest peak of energy loss can lie far higher. Over 8 eV ε₁ often grazes zero, so the plasmon can be many eV wide, and another zero could have counted. Its energy hasn't been tested against measurement."], "values": {"unscreened_plasma_energy_of_free_electrons_eV": 2.83, "least_unscreened_plasma_energy_over_polarisations_eV": 2.28, "polarisation_of_plasmon_and_onset": "along c", "lowest_plasmon_eV": 20.28, "interband_onset_eV": null, "reflectance_percent": {"450 nm": 52, "550 nm": 57, "633 nm": 57, "650 nm": 56}, "permittivity_at_633_nm": {"ε1": 3.6, "ε2": 28}, "interband_ε2": {"0.5 eV": 54, "0.75 eV": 42, "1 eV": 31, "1.25 eV": 29, "1.5 eV": 25, "2 eV": 27, "3 eV": 14, "5 eV": 8.3}, "colour_CIELAB": {"L*": 80, "a*": -1, "b*": 4, "C*": 4}, "sunlight_absorbed_by_an_opaque_piece_percent": 44, "daylight_through_a_10_nm_film_percent": 19, "width_of_hyperbolic_range_eV": 0.0, "absorption_of_a_small_sphere_in_water_um2_per_um3": {"400 to 700 nm": 14, "700 to 1350 nm": 4.5}, "mean_interband_ε2_from_800_to_2500_nm": 35}, "structure": {"cell": {"a": 5.347, "b": 10.217, "c": 3.868}, "sites": [["Rh", "2a", 0, 0, 0], ["Rh", "4g", 0.1605, 0.2875, 0], ["Rh", "4h", 0.1662, 0.6074, 0.5], ["Si", "2c", 0, 0.5, 0], ["Si", "4h", 0.094, 0.8447, 0.5]], "relaxed_in": "r²SCAN", "starting_structure": "a calculated one from the Materials Project"}, "ground_state": {"method": "r²SCAN", "program": "dft", "energy_above_hull_meV_per_atom": 42, "magnetic_order": "none"}, "notes_on_the_results": {"notes": ["The DFT code found the electrons' ground state again for the spectrum, with its own PAW datasets, at the structure that an earlier build had relaxed. The spectrum's ε₁ includes, at each photon energy, the part from the empty bands above those that are summed, and from the atoms' cores where their datasets allow that.", "The free electrons' plasma energy is 2.83 eV (3.1 along a, 2.3 along b and 3.1 along c). The plasmon is given for light polarised along c, where the crystal conducts best. That polarisation's ε₁ first rises through zero at 0.72 eV, but with an ε₂ of 40 that is too damped to count as a plasmon. The lowest zero that is sharp, or has little loss, is the plasmon at 20.28 eV.", "For light polarised along c, the ε₂ of the transitions between bands is already over 1 at 0.3 eV, the lowest energy that is looked at, so no onset is given. A clear window, in which it stays under 1 just above the plasmon, is looked for only where the plasmon lies under 5 eV.", "At 633 nm, depending on the polarisation, it reflects 53% along a, 60% along b and 57% along c, a contrast of 7 points.", "The absorption of a small sphere of it in water has no strong, clear peak between 0.5 and 5 eV, but rises to 44 μm² per μm³ by 5 eV. The sphere's plasmon needs ε₁ near −3.5 and a small ε₂.", "From 0.40 eV to 1.12 eV, ε₁ is negative for one polarisation and positive for another, and that is the widest of several such stretches. But to count as hyperbolic it has to be larger in size than ε₂ in both, and no such range is 0.05 eV wide. Within that stretch it comes nearest at 0.50 eV, where ε is −15 + 73i along a, 13 + 51i along b and −15 + 55i along c.", "ε₁ only grazes zero at the plasmon of 20.28 eV, so a small change in ε₁ would remove that crossing. At energies just above the plasmon it stays under 0.04, and it turns negative again at 20.72 eV. Its widest positive stretch after that is from 21.44 eV to 22.77 eV."]}, "run_times": {"this_property": ["r²SCAN single point with independent-particle optics (16 atoms, 288 k-points, 119 empty bands, k·p interpolation between 144 of the k-points): 66 s on 16 vCPUs (Intel Xeon)."]}}